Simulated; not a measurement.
{"formula": "LaIrSb2", "space_group": "Cmmm", "property": "plasma frequency and Fermi velocity", "method": {"name": "r²SCAN+rVV10", "program": "The DFT code and BoltzTraP2 26.3.1", "known_error": "In our tests on 28 metals, its plasma frequencies missed the measured ones by 13% in the median and were mostly too high, most of all in the magnets Fe and FeSn, at 1.7 and 2.6 times the measured."}, "notes": ["The sums over the Fermi surface are at 300 K, without spin–orbit coupling. The plasma frequency is Drude's, unscreened. All electrons are taken to have one mean free path λ, which isn't calculated. Correlations that make electrons heavier are left out."], "caution": "Some of these results are doubtful; see the notes after them.", "structure": {"cell": {"a": 5.858, "b": 7.995, "c": 4.306}, "sites": [["La", "2a", 0, 0, 0], ["Ir", "2b", 0.5, 0, 0], ["Sb", "4j", 0, 0.3045, 0.5]], "relaxed_in": "r²SCAN+rVV10", "starting_structure": "a calculated one from the Alexandria database"}, "values": {"plasma_frequency_eV": 2.44, "rms_fermi_velocity_1e5_m_per_s": 7.0, "resistivity_times_mean_free_path_1e-16_ohm_m2": 62.8, "lowest_plasma_frequency_eV": 1.82, "highest_plasma_frequency_eV": 3.25, "resistivity_times_mean_free_path_along_best_axis_1e-16_ohm_m2": 37.2, "resistivity_times_mean_free_path_along_worst_axis_1e-16_ohm_m2": 99.0}, "ground_state": {"method": "r²SCAN+rVV10", "program": "dft", "energy_above_hull_meV_per_atom": 99, "magnetic_order": "none"}, "notes_on_the_results": {"notes": ["The plasma frequency is 3.25 eV along a, 2.01 along c and 1.82 along b, with a root mean square of 2.44. On their own k-mesh, these sums have 0.12 states per eV and atom at the Fermi level.", "The resistivity times λ is 37.2 × 10⁻¹⁶ Ω m² along a, 92.3 along c and 99.0 along b, with a harmonic mean of 62.8.", "A check of the slopes at some points suggests that the interpolation makes the plasma frequency about 4% too low."]}, "run_times": {"this_property": ["r²SCAN+rVV10 single point with band energies (4 atoms, 448 k-points, bands at 128 k-points): 10 s on 4 vCPUs (AMD EPYC).", "r²SCAN+rVV10 single point with band energies, 16 runs (4 atoms, 448 k-points): from 5 s (bands at 320 k-points) to 31 s (bands at 2,558 k-points) on 16 vCPUs, summing to 2.9 min.", "BoltzTraP2, band interpolation and Boltzmann transport, 4 runs (4 atoms): from 4 s (2 bands, 128 irreducible k-points) to 29 s (3 bands, 2,253 irreducible k-points) on 4 vCPUs (Intel Xeon), summing to 47 s.", "BoltzTraP2, band interpolation and Boltzmann transport, 2 runs (4 atoms, 3 bands): 2.0 min (6,268 irreducible k-points) and 11 min (12,789 irreducible k-points) on 32 vCPUs (Intel Xeon).", "Together these used 7.7 vCPU-hours."]}}